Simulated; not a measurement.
{"molecule": "HfF4(AsH3)", "what": "The cross section and rate for the ionisation of (arsine)tetrafluorohafnium by electrons, with its polarisability, in the gas", "formula": "H3AsF4Hf", "ligands": {"AsH3": "arsine"}, "about": "Each species is calculated as one molecule in vacuum, in its lowest form found. Molecules are chosen to fill series, and some have never been made.", "series": ["The ions of MF4(AsH3), in the gas", "The ions of Hf(AsH3)X4, in the gas", "The ions of HfF4L (L neutral), in the gas"], "method": {"structure": "The lowest form found of the neutral, a singlet, from starts that the learned potential OrbMol-v2 proposed. It was relaxed in ωB97X-D3(BJ), in PySCF.", "cross_section": "The binary-encounter-Bethe (BEB) model of Kim and Rudd (Phys. Rev. A 50, 3954), a formula with no fitted constant, on the binding and kinetic energies of Hartree–Fock orbitals from PySCF 2.15.1. Those are in def2-TZVP. The level with the largest share (93%) of the orbital that ωB97X-D3(BJ)'s ion lacks is moved to ωB97M-V's vertical ionisation energy, as is any that lies above that, and the others keep Hartree–Fock's energies, which are often too deep. The rates depend strongly on those levels, so they're rougher than the peak. It's the total over all the ions that a collision gives, but leaves out excitation followed by autoionisation. Orbitals of like energies are listed together. Atoms beyond Ne have that basis uncontracted, and SBKJC core potentials, after Huo and Kim (Chem. Phys. Lett. 319, 576). Ionisation from those cores is left out.", "on_G₀W₀'s_levels": "The same sum, on ωB97X-D3(BJ)'s orbitals in that basis, with their binding energies from PySCF's G₀W₀ (density-fitted, by analytic continuation), and with no level moved. Each estimates a band of the photoelectron spectrum, without spin–orbit coupling, though beyond about 20 eV a real band often breaks up into satellites. Levels that DFT puts deeper than 40 eV only keep DFT's energies, and are marked so. A level's make-up is Löwdin's, in the free atoms' orbitals.", "dipole_and_polarisability": "ωB97M-V without its VV10 term, in PySCF, with all electrons in x2c-TZVPPall and diffuse functions. The polarisability is the electronic part alone, from the dipole in small static fields."}, "checks_against_measurements": ["On 1 measured peak cross section of a transition metal's compound, BEB on Hartree–Fock's levels is off by 0.30 Å² (2.0%), but that is too few to judge. BEB on G₀W₀'s levels is off by 9.7%.", "The rates, and the cross sections away from the peak, aren't checked.", "On 23 measured first photoelectron bands of transition metals' compounds (mostly closed shells), G₀W₀ is off by a mean of 0.25 eV (2.6%) and at most 0.7 eV, which passes the limit of 5% that was set beforehand. Their deeper levels aren't checked.", "On 16 measured polarisabilities (of hydrides, halides, three metallocenes and OsO4), ωB97M-V is off by a mean of 0.31 Å³ (3.6%), which passes the limit of 6% that was set beforehand, as do its trends. It had no case like this one, so this counts as unchecked."], "vertical_ionisation_energy_eV": {"ωB97M-V": 11.46, "PBE0-D3(BJ)": 11.3, "r²SCAN-D4": 11.07, "B2GP-PLYP-D3(BJ)": 11.47, "CCSD(T)": 11.56}, "Hartree–Fock_orbitals_[binding_eV,kinetic_eV,electrons]": [[12.1, 21.3, 2, "moved to the ionisation energy"], [15.0, 16.3, 4], [16.9, 82.9, 10], [17.2, 81.0, 2], [18.0, 77.1, 10], [18.4, 80.4, 2], [24.5, 10.1, 2], [40.8, 101.2, 6], [42.1, 105.1, 2], [47.7, 49.4, 6], [83.4, 33.1, 2], [714.8, 1013.4, 8]], "BEB_cross_section_Å²": {"12 eV": 0.0627, "15 eV": 0.418, "20 eV": 2.14, "30 eV": 5.77, "50 eV": 9.24, "70 eV": 10.5, "100 eV": 11.0, "200 eV": 9.61, "500 eV": 6.14, "1000 eV": 3.86}, "its_peak": {"eV": 98, "Å²": 11.0}, "BEB_rate_coefficient_for_Maxwellian_electrons_m³_per_s": {"kT = 2 eV": {"value": 7.5e-17, "with_the_methods'_highest_and_lowest_ionisation_energies": [7.1e-17, 9e-17]}, "kT = 3 eV": {"value": 8.7e-16, "with_the_methods'_highest_and_lowest_ionisation_energies": [8.5e-16, 9.7e-16]}, "kT = 5 eV": {"value": 7.9e-15, "with_the_methods'_highest_and_lowest_ionisation_energies": [7.8e-15, 8.4e-15]}, "kT = 10 eV": {"value": 5.5e-14, "with_the_methods'_highest_and_lowest_ionisation_energies": [5.4e-14, 5.6e-14]}}, "on_G₀W₀'s_levels": {"G₀W₀_levels_[binding_eV,kinetic_eV,electrons,make-up]": [[11.6, 28.3, 2, "58% As 4p"], [14.3, 70.7, 4, "78% F 2p"], [14.6, 39.0, 2, "33% H 1s, 33% F 2p"], [14.6, 39.5, 2, "34% F 2p, 33% H 1s"], [14.8, 81.1, 8, "93% F 2p"], [15.6, 71.3, 6, "79% F 2p"], [15.9, 79.0, 6, "86% F 2p"], [22.1, 10.1, 2, "61% As 4s, 34% H 1s"], [35.5, 106.9, 6, "87% F 2s"], [36.3, 106.1, 2, "89% F 2s"], [42.8, 44.9, 6, "91% Hf 5p", "DFT's"], [74.6, 33.6, 2, "98% Hf 5s", "DFT's"], [673.2, 1012.9, 8, "100% F 1s", "DFT's"]], "BEB_cross_section_Å²": {"12 eV": 0.0341, "15 eV": 0.441, "20 eV": 2.95, "30 eV": 6.99, "50 eV": 10.9, "70 eV": 12.3, "100 eV": 12.8, "200 eV": 11.1, "500 eV": 7.06, "1000 eV": 4.42}, "its_peak": {"eV": 96, "Å²": 12.8}, "BEB_rate_coefficient_for_Maxwellian_electrons_m³_per_s": {"kT = 2 eV": 8.6e-17, "kT = 3 eV": 1.1e-15, "kT = 5 eV": 1e-14, "kT = 10 eV": 6.7e-14}, "agreement": "Its first level, at 11.64 eV, is 2% above ωB97M-V's vertical ionisation energy. Its peak is 16% above that on Hartree–Fock's levels, and its rate at kT = 3 eV is 25% above theirs."}, "in_ωB97M-V": {"dipole_moment_D": 4.26, "mean_polarisability_Å³": 10.1}, "atoms_in_ωB97X-D3(BJ)_Å": "Hf 0.000 0.000 0.000; F 1.178 -1.323 -0.746; F -0.381 1.518 -1.116; F -1.675 -0.921 -0.030; F 0.200 0.351 1.880; As 2.577 1.412 0.061; H 2.640 2.818 0.585; H 3.708 0.848 0.873; H 3.342 1.640 -1.211", "run_times": ["ωB97X-D3(BJ) relaxations of a neutral species, with its vibrations, and its single points in four functionals and with spin–orbit coupling, and its ions at that structure, its Hartree–Fock orbitals and its dipole in small fields, in PySCF (9 atoms): 740 s on 8 vCPUs (AMD EPYC).", "ωB97X-D3(BJ) single points of a neutral and its cation, with the neutral's Hartree–Fock orbitals and G0W0 levels, in PySCF (9 atoms): 89 s on 8 vCPUs (AMD EPYC)."]}